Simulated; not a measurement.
{"formula": "Ba8RhAg2Au", "space_group": "P2/m", "property": "Bader charges", "method": {"name": "r²SCAN, with Bader's analysis of the density", "program": "our DFT code", "known_error": "In our tests on over 100 crystals, our DFT code's and VASP's mean charges of an element differed by 0.01 e in the median, and by about 0.3 e at most, in perchlorates, where our DFT code's match a calculation with all the electrons."}, "notes": ["Sites are numbered by element in the order of the structure's list, and are given only where an element's atoms differ by 0.05 e or more.", "A Bader charge is not an oxidation state: in a salt it's usually smaller, and in an alloy it also counts how the atoms share the space.", "Our own script averages the atoms' charges, and gives any maximum of the density on a bond between two like atoms of a non-metal or metalloid to those atoms.", "Electrons between the atoms, as in an electride, count as an atom's unless the density has a maximum there.", "The values leave out spin–orbit coupling."], "values": {"mean_charges_e": {"Ba": 0.88, "Rh": -2.07, "Ag": -1.6, "Au": -1.76}, "charges_of_unlike_sites_e": {"Ba1": 0.85, "Ba2": 0.92, "Ba3": 0.87}, "mean_basin_volumes_Å3": {"Ba": 45.3, "Rh": 48.4, "Ag": 56.4, "Au": 55.6}}, "structure": {"cell": {"a": 7.704, "b": 9.608, "c": 7.83, "beta": 89.89}, "sites": [["Ba", "2m", 0.2602, 0, 0.704], ["Ba", "2n", 0.2795, 0.5, 0.6859], ["Ba", "4o", 0.2081, 0.2354, 0.1755], ["Rh", "1a", 0, 0, 0], ["Ag", "2l", 0.5, 0.2423, 0.5], ["Au", "1b", 0, 0.5, 0]], "relaxed_in": "r²SCAN", "starting_structure": "a calculated one from the Alexandria database"}, "ground_state": {"method": "r²SCAN", "program": "our DFT code", "energy_above_hull_meV_per_atom": 26, "magnetic_order": "none"}, "run_times": {"this_property": ["Our DFT code, r²SCAN single point with Bader charges (12 atoms, 150 k-points): 27 s on 16 vCPUs (AMD EPYC)."]}}